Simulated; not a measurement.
{"formula": "ZrTi2Ir2In3", "space_group": "Amm2", "property": "relaxed structure and formation energy", "method": {"name": "r²SCAN", "program": "dft", "known_error": "On alloys and other crystals with few anions or none in our tests, it missed measured formation enthalpies by 0.05 eV per atom and volumes by 1.5% on average. Its competing phases and elements may have used any of our builds. Put on one zero, their energies agreed within 0.13 meV per atom in nine of ten, but about one magnetic run in fifty ended in another state."}, "notes": ["A learned potential took the relaxation's first steps, and DFT finished it. No distortion of lower symmetry was looked for, except any that an order of spins or orbitals brings, so the crystal may be unstable against one.", "The values with spin–orbit coupling rest on a further run, with no atom moved. All the others leave it out.", "The hull is built from a list of measured and predicted phases of these elements, in the same method. Most of those were relaxed by a learned potential and then loosely by DFT, which in a few left the potential's cell as it was.", "In our tests the cohesive energies of 22 transition metals missed by 0.4 eV per atom on average, and a compound carries its elements' errors in proportion.", "The states at the Fermi level are averaged over about 0.1 eV.", "A label such as In1 counts that element's sites, in the structure's order.", "Our list of phases has no other structure of this formula, so none was compared."], "structure": {"cell": {"a": 3.103, "b": 12.882, "c": 7.406}, "sites": [["Zr", "2a", 0, 0, 0], ["Ti", "4d", 0, 0.2097, 0.3698], ["Ir", "4e", 0.5, 0.1717, 0.0834], ["In", "2b", 0.5, 0, 0.3521], ["In", "4e", 0.5, 0.1191, 0.6954]], "relaxed_in": "r²SCAN", "before_relaxation": {"source": "a calculated one from the Open Quantum Materials Database", "space_group": "Amm2", "cell": {"a": 3.108, "b": 12.956, "c": 7.445}, "sites": [["Zr", "2a", 0, 0, 0], ["Ti", "4d", 0, 0.2098, 0.3719], ["Ir", "4e", 0.5, 0.1723, 0.0858], ["In", "2b", 0.5, 0, 0.353], ["In", "4e", 0.5, 0.119, 0.6969]]}}, "values": {"formation_energy_eV_per_atom": -0.632, "energy_above_hull_meV_per_atom": 24, "cohesive_energy_eV_per_atom": 5.19, "band_gap_eV": 0.0, "states_at_fermi_level_per_eV_per_atom": 0.26, "unenhanced_sommerfeld_coefficient_mJ_per_K2_per_mol_of_atoms": 0.62, "density_g_per_cm3": 10.27, "volume_Å3_per_atom": 18.5, "magnetic_order": "none", "formation_energy_with_spin_orbit_eV_per_atom": -0.631, "band_gap_with_spin_orbit_eV": 0.0, "states_at_fermi_level_with_spin_orbit_per_eV_per_atom": 0.25, "dimensions_of_bonding": 3, "is_polar": true, "nearest_neighbours_Å": {"Ti–Ir": 2.67, "Zr–Ir": 2.77, "Ir–In": 2.82, "In–In": 2.97}, "neighbours": {"Zr": "4 Ir at 2.77 Å, 6 In (2 at 3.03 and 4 at 3.14 Å) and 2 Zr at 3.10 Å", "Ti": "4 Ir (2 at 2.67 and 2 at 2.69 Å), 6 In (2 at 2.99, 2 at 3.10 and 2 at 3.12 Å) and 2 Ti at 3.10 Å", "Ir": "4 Ti (2 at 2.67 and 2 at 2.69 Å), 2 Zr at 2.77 Å, 3 In (1 at 2.82, 1 at 2.95 and 1 at 2.98 Å) and 2 Ir at 3.10 Å", "In1": "4 In (2 at 2.97 and 2 at 3.10 Å), 2 Ir at 2.98 Å, 2 Zr at 3.03 Å and 4 Ti at 3.12 Å", "In2": "2 Ir at 2.82 and 2.95 Å, 4 In (1 at 2.97, 1 at 3.07 and 2 at 3.10 Å), 4 Ti (2 at 2.99 and 2 at 3.10 Å) and 2 Zr at 3.14 Å"}, "shortest_distances_of_other_pairs_Å": {"Zr–Ti": 3.85}, "lowest_mixture_of_other_formulas": [{"formula": "Ti3Ir2In3", "space_group": "P-62m", "share_of_atoms": 0.667, "formation_energy_eV_per_atom": -0.617, "structure_is_by_analogy": true}, {"formula": "Zr3Ir2In3", "space_group": "P-62m", "share_of_atoms": 0.333, "formation_energy_eV_per_atom": -0.732, "structure_is_from": "OQMD"}], "energy_above_that_mixture_meV_per_atom": 24}, "notes_on_the_results": {"notes": ["The formation energy is relative to ω-Zr (lower in r²SCAN than its usual form), ω-Ti (lower in r²SCAN than its usual form), fcc Ir and tetragonal In.", "No lower state came from starting with parallel spins."]}, "run_times": {"relaxation_and_ground_state": ["The learned potential PET-MAD, first guess at the structure, which DFT may not use (8 atoms): 12 s on 4 vCPUs (AMD EPYC).", "r²SCAN single point, 5 runs (8 atoms): from 12 s (216 k-points, light settings) to 29 s (600 k-points) on 4 vCPUs (AMD EPYC), summing to 1.7 min.", "r²SCAN relaxation (8 atoms, 240 k-points, 6 steps): 13 s on 16 vCPUs (AMD EPYC).", "r²SCAN single point with band energies (8 atoms, 351 k-points, bands at 256 k-points): 17 s on 16 vCPUs (AMD EPYC).", "r²SCAN single point with density of states (8 atoms, 150 k-points, 1,200-point k-mesh for the density of states): 15 s on 16 vCPUs (AMD EPYC).", "r²SCAN+SOC single point with density of states (8 atoms, 150 k-points, 1,200-point k-mesh for the density of states): 41 s on 16 vCPUs (AMD EPYC).", "Together these used 31 vCPU-minutes."]}}